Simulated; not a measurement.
{"property": "XPS core-level shifts at a defect", "host": "orthorhombic Si₂N₂O", "formula": "Si2N2O", "space_group": "Cmc2_1", "defect": "B on a site of Si next to C on a site of N", "symbol": "B_Si–C_N(0)", "charge": 0, "series": ["Core-level shifts of B in orthorhombic Si₂N₂O", "Core-level shifts of the host's atoms around a guest on a site of Si next to C on a site of N in orthorhombic Si₂N₂O"], "method": "Every value is calculated by DFT, and not measured, in the plane-wave PAW program VASP 6.6.1. The cell has 160 sites, on a lattice from r²SCAN in our DFT code, with one mean-value k-point, a cutoff of 410 eV and the PAW files B_GW, C, N, O and Si_GW. The start is the lowest state of this charge in an earlier search of many sites, shapes and spins, in r²SCAN and HSE06. Its relaxation is in the meta-GGA r²SCAN, as a closed shell. That state's bonds, charges and core levels are used to choose at most three atoms, within 5.5 Å of the defect. On that structure, r²SCAN, the screened hybrid HSE06 and the GGA PBEsol give each one's binding energy as the difference of two total energies (ΔSCF), without and with a whole core hole. Its electron leaves the cell, the valence electrons relax, and the atoms and the other core electrons are held. The hole has no spin, and there is no spin–orbit coupling. Such an energy holds a constant of the PAW file, so only its shift is given, from a reference in the same supercell. Our own code aligns each cell with the perfect one by its far atoms' core levels, and takes out the potential of a charged defect's images, as Kumagai and Oba's point charges (Phys. Rev. B 89, 195205) in the crystal's calculated static permittivity. Bader charges are from critic2, with the smooth valence density summed in the whole density's basins, so they can differ from all-electron ones. The warm-ups start from neutral atoms' density, which in a charged cell draws a harmless warning from VASP's mixer (BRMIX).", "definitions": "A positive shift is to a higher binding energy. It's that between two peaks of one sample, with one Fermi level, in the limit of few defects. A defect that moves the Fermi level also moves all the peaks together, which isn't counted. A charged defect's own potential is counted, with no screening by free carriers or by a nearby defect of the other sign. The initial-state part is from the Kohn–Sham core level in the ground state, and the screening part is the rest, which is negative where the electrons screen the hole better than at the reference. The final state is the one that an SCF with a closed shell reached, and there are no satellites, widths or intensities. Few atoms lie beside a dilute defect, so a shift doesn't show that its peak could be seen. A small v is a vacancy.", "lab_check": "This method missed its lab check, whose mark was a mean miss of 25%. On 36 shifts of a host's atom with one or two known bonds changed, r²SCAN's mean miss was 0.63 eV, or 56% of the measured shifts' mean size (59% in HSE06 and 52% in PBEsol). Of the 34 that were measured at 0.3 eV or more, it gave 33 the right sign and 1 almost no shift, but it gave the smaller shift of Si–H in silicon the wrong sign. All are lines of O, C, Si, Ge or As, so no metal's line was checked, and none was measured at a lone defect in a bulk crystal. They are of the same bond at a surface, at an interface or in a film, where its strain, screening and charge differ. Our shift was too large in 13 of the 14 where our defect was charged (mostly O–H), and too small in 15 of the 22 where it was neutral. On 6 shifts between two forms of a guest, mostly in heavily doped or implanted samples, r²SCAN's mean miss was 2.55 eV (89%), with every sign right. Most of that miss is from two shifts in SiO₂ between forms of opposite charge, which it made about 2.5 times too large.", "known_error": "In our tests in r²SCAN, a cell about twice as large moved 35 shifts at 16 charged defects by a mean 0.02 eV (1.5% of their mean size) and at most 0.08, and 12 shifts at 6 neutral ones by a mean 0.04 eV (6%) and at most 0.15, at a deep defect in silicon. A cutoff of 600 eV with harder PAW files for the light elements moved 20 shifts by a mean 0.01 eV (0.7%). Like atoms' core levels in the perfect cells differ by up to 0.04 eV, and mostly by under 0.01, so a shift of under 0.1 eV means little. Searching 61 defects again, with three times the random moves, found a lower state at 7 of their 183 stable charges (4%).", "notes": ["In our test on one pair of gas molecules, the frozen core of this PAW file for B made the B 1s shift 7% larger than all-electron ΔSCF's in PySCF.", "In our tests on a few gas molecules, the frozen core of this PAW file for Si made Si 2p shifts about 10% larger than all-electron ΔSCF's in PySCF with bonds to F or Cl, and about 20% with bonds to O."], "lines": [{"line": "B 1s", "atom": "B1", "which": "the defect's own B", "neighbours_in_r²SCAN": "1 O at 1.51 Å, 2 N at 1.56 to 1.57 Å and 1 C at 1.62 Å", "Bader_charge_in_r²SCAN_e": 2.24, "against": "the line of B_Si(-1) in the same crystal", "note": "With the hole the lowest empty level lies only 0.15 eV in PBEsol above the highest filled one, at this k-point, and the far atoms feel only part of the charge that they do of a hole in the perfect crystal (66% in PBEsol). So some charge may have fallen towards that hole, or another final state may lie close by, and this shift is less sure.", "shift_eV": {"r²SCAN": 0.12, "HSE06": 0.26, "PBEsol": 0.02}, "agreement_between_methods": "The three methods don't settle the sign, as at least one is within 0.1 eV of zero. They span 0.24 eV, or 180% of their mean size.", "parts_in_r²SCAN_eV": {"initial_state": 0.3, "screening": -0.18}, "alignment_and_images_included_in_r²SCAN_eV": 0.54, "reference_sites_in_r²SCAN": [{"neighbours": "1 O at 1.48 Å and 3 N at 1.60 to 1.61 Å", "Bader_charge_e": 2.29}]}, {"line": "C 1s", "atom": "C2", "which": "the defect's own C", "neighbours_in_r²SCAN": "1 B at 1.62 Å and 2 Si at 1.87 Å", "Bader_charge_in_r²SCAN_e": -1.67, "against": "the line of C_N(-1) in the same crystal", "no_value": {"r²SCAN": "With the core hole, the far atoms feel about half of the usual charge or less, by a rough test of ours. So unless a filled defect level is only polarised, the valence band may have given the defect much of an electron, leaving a hole spread over the cell, whose energy this cell can't give."}}, {"line": "Si 2p", "atom": "Si6", "which": "the Si whose bonds the defect changes most, or one of several such, which is on or near a site of its own, 1.9 Å from the nearest part of the defect", "neighbours_in_r²SCAN": "1 O at 1.62 Å, 2 N at 1.71 to 1.72 Å and 1 C at 1.87 Å", "Bader_charge_in_r²SCAN_e": 3.06, "against": "the line of Si in the perfect crystal", "note": "With the hole the lowest empty level lies only 0.13 eV in PBEsol above the highest filled one, at this k-point. So some charge may have fallen towards that hole, or another final state may lie close by, and this shift is less sure.", "shift_eV": {"r²SCAN": -0.28, "HSE06": -0.11, "PBEsol": -0.36}, "agreement_between_methods": "The three methods agree on the sign. They span 0.25 eV, or 100% of their mean size.", "parts_in_r²SCAN_eV": {"initial_state": -0.06, "screening": -0.22}, "alignment_and_images_included_in_r²SCAN_eV": -0.06, "reference_sites_in_r²SCAN": [{"neighbours": "1 O at 1.63 Å and 3 N at 1.72 to 1.73 Å", "Bader_charge_e": 3.13}]}], "structure_in_r²SCAN": {"shape": "One B lies on a 4-fold site of Si, with 1 O at 1.51 Å, 2 N at 1.56 to 1.57 Å and 1 C at 1.62 Å. One C lies on a 3-fold site of N, with 1 B at 1.62 Å, 2 Si at 1.87 Å and 1 O at 2.37 Å. Those two atoms are 1.62 Å apart.", "largest_force_eV_per_Å": 0.03, "triplet_above_the_closed_shell_at_this_structure_and_k_point_eV": 0.75, "nearest_and_most_shifted_atoms": {"columns": "atom, x, y and z (Å from the defect's middle), Bader charge (e), and initial-state shift (eV; B 1s, C 1s, N 1s, O 1s and Si 2p) from its own site in the perfect crystal, or for one of the defect's own atoms from its reference", "rows": ["B1 0.143 0.064 0.796 +2.24 +0.30", "C2 -0.143 -0.064 -0.796 -1.67 +4.95", "O3 1.618 0.385 0.720 -1.51 +0.01", "N4 -0.152 -1.314 1.469 -2.25 -0.40", "N5 -0.624 1.263 1.457 -2.23 -0.41", "Si6 -1.071 1.261 -1.725 +3.06 -0.06", "Si7 0.308 -1.619 -1.726 +3.07 -0.06", "O8 -2.620 0.848 -1.469 -1.62 +0.40", "N9 -0.684 -2.777 -0.955 -2.26 +0.35", "Si10 0.230 -1.512 3.122 +3.12 -0.32", "Si11 -1.042 1.179 3.111 +3.12 -0.30", "O12 1.870 -1.939 -1.522 -1.63 +0.21", "N13 -0.675 2.736 -0.967 -2.28 +0.16", "Si14 -1.034 -2.582 0.737 +3.12 -0.10", "N15 -0.121 -1.411 -3.386 -2.31 +0.12", "Si16 -1.004 2.779 0.734 +3.12 -0.10", "N17 -0.129 -0.030 3.919 -2.31 -0.28"]}, "references": {"B_Si(-1)": "One B lies on a 4-fold site of Si, with 1 O at 1.48 Å and 3 N at 1.60 to 1.61 Å.", "C_N(-1)": "One C lies on a 3-fold site of N, with 3 Si at 1.73 to 1.74 Å."}, "primitive_cell_Å": ["0.0000 0.0000 4.8559", "4.4423 2.7505 0.0000", "-4.4423 2.7505 0.0000"], "supercell_matrix": [[-2, 2, 1], [-2, -2, -1], [0, -2, 1]], "nearest_image_Å": 13.5}, "run_times": ["r²SCAN relaxation in VASP, with core levels and a triplet's single point, 3 runs (160 atoms): 808 to 1,324 s each on 16 vCPUs (AMD EPYC).", "r²SCAN relaxation of the perfect cell in VASP, with core levels (160 atoms): 292 s on 16 vCPUs (AMD EPYC).", "r²SCAN single point in VASP, and its Bader charges in critic2, 4 runs (160 atoms): 265 to 437 s each on 16 vCPUs (AMD EPYC, Intel Xeon).", "r²SCAN single points without a core hole and with each, in VASP, from a semilocal warm-up, 5 runs (160 atoms): 329 to 1,052 s each on 16 vCPUs (AMD EPYC, Intel Xeon).", "HSE06 single point without a core hole, in VASP, from a semilocal warm-up, 3 runs (160 atoms): 721 to 838 s each on 16 vCPUs (AMD EPYC).", "HSE06 single point with a core hole, in VASP, from a semilocal warm-up, 5 runs (160 atoms): 723 to 1,046 s each on 16 vCPUs (AMD EPYC, Intel Xeon).", "PBEsol single points without a core hole and with each, in VASP, from a semilocal warm-up, 4 runs (160 atoms): 149 to 463 s each on 16 vCPUs (AMD EPYC, Intel Xeon).", "PBEsol single point without a core hole, in VASP, from a semilocal warm-up (160 atoms): 70 s on 16 vCPUs (AMD EPYC)."]}